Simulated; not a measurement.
{"formula": "Ba2HgS3", "space_group": "Pnma", "property": "surface energy and band edges", "of": {"face": "(1 0 1)", "termination": "Hg, with 2 S at 0.60 Å beneath it as cut"}, "method": {"name": "r²SCAN+rVV10 on a slab, with HSE06 for the band edges that are marked so", "program": "dft", "known_error": "In our tests on ten faces, ionisation energies were on average 0.4 eV off in HSE06 and 0.8 in r²SCAN, and up to 1.1 and 1.7 too low (MgO), and seven faces' affinities 0.3 and 0.4 eV off on average, and up to 0.9 and 1.2; the surface energy is untested."}, "notes": ["The band edges are the crystal's own, and leave out the face's states in the gap.", "The cut parts a slightly buckled plane of atoms, and a face that ends in the whole plane can have very different values.", "The cut breaks 11.8 Ba–S (3.21 to 3.39 Å) and 2.4 Hg–S (2.55 Å) bonds per nm², for the two new faces together.", "The slab is bare and stoichiometric. A learned potential (PET-OMat) chose its cut and starting positions, from which r²SCAN+rVV10 relaxed it, with its middle held. A reconstruction may have been missed.", "The values leave out spin–orbit coupling.", "The remaining notes are on the crystal's structure and ground state.", "The gap in r²SCAN+rVV10 is typically 20 to 30% too narrow, by our tests."], "values": {"surface_energy_J_per_m2": 0.66, "ionisation_energy_eV": 5.51, "electron_affinity_eV": 3.73, "ionisation_energy_hse06_eV": 5.83, "electron_affinity_hse06_eV": 3.46, "gap_at_face_eV": 1.52, "filled_surface_states_above_valence_top_eV": 0.26, "tensile_surface_stress_averaged_over_directions_N_per_m": 0.6, "outer_atoms_move_out_from_slab_middle_A": {"Hg": -0.44}}, "structure": {"cell": {"a": 8.92, "b": 4.35, "c": 17.266}, "sites": [["Ba", "4c", 0.076, 0.25, 0.2149], ["Ba", "4c", 0.2411, 0.25, 0.9602], ["Hg", "4c", 0.1242, 0.25, 0.6329], ["S", "4c", 0.015, 0.25, 0.404], ["S", "4c", 0.189, 0.25, 0.7778], ["S", "4c", 0.3845, 0.25, 0.5717]], "relaxed_in": "r²SCAN+rVV10", "starting_structure": "a calculated one from the Materials Project", "slab": {"atoms": 72, "thickness_A": 23.8, "surface_cell": {"a": 4.35, "b": 19.43, "gamma": 90.0}}}, "ground_state": {"method": "r²SCAN+rVV10", "program": "dft", "energy_above_hull_meV_per_atom": 0, "magnetic_order": "none"}, "notes_on_the_results": {"notes": ["Another cut of this face gives 0.66 J/m²."]}, "run_times": {"this_property": ["The learned potential PET-OMat, first guess at the structure, which DFT may not use (24 atoms): 10 s on 4 vCPUs (AMD EPYC).", "The learned potential PET-OMat, screening and relaxations of candidate slabs, 3 runs (at most 128 atoms): from 1.9 min (1 face) to 8.0 min (14 faces) on 16 vCPUs (AMD EPYC), summing to 12 min.", "r²SCAN+rVV10 single point, 16 runs: from 12 s (24 atoms, 40 k-points) to 1.9 min (72 atoms, 10 k-points, cell with vacuum) on 16 vCPUs (Intel Xeon), summing to 10 min.", "r²SCAN+rVV10 single point, 3 runs (24 atoms): from 30 s to 51 s (both of those: 30 k-points) on 4 vCPUs (Intel Xeon), summing to 1.9 min.", "r²SCAN+rVV10 relaxation in a fixed cell, 10 runs (cell with vacuum): from 29 s (24 atoms, 8 k-points, 6 steps) to 2.0 min (48 atoms, 8 k-points, 5 steps) on 16 vCPUs (Intel Xeon), summing to 10 min.", "r²SCAN+rVV10 single point with band energies, 5 runs (cell with vacuum): from 99 s (72 atoms, 10 k-points, bands at 15 k-points) to 6.7 min (72 atoms, 10 k-points, bands at 21 k-points) on 16 vCPUs (Intel Xeon), summing to 17 min.", "r²SCAN+rVV10 single point with band energies, 2 runs (24 atoms, bands at 1 k-point): 16 s (18 k-points) and 51 s (24 k-points) on 4 vCPUs (Intel Xeon).", "HSE06 single point (24 atoms, 18 k-points): 25 s on 32 vCPUs (Intel Xeon).", "HSE06 single point, 5 runs (cell with vacuum): from 1.8 min (24 atoms, 6 k-points) to 3.0 min (48 atoms, 3 k-points) on 16 vCPUs (Intel Xeon), summing to 11 min.", "Together these used 17 vCPU-hours.", "These runs were for 5 cuts of its faces together."]}}